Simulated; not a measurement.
{"formula": "VIr2Zn", "space_group": "P4/mmm", "property": "plasma frequency and Fermi velocity", "method": {"name": "r²SCAN", "program": "The DFT code and BoltzTraP2 26.3.1", "known_error": "In our tests on 28 metals, its plasma frequencies missed the measured ones by 13% in the median and were mostly too high, most of all in the magnets Fe and FeSn, at 1.7 and 2.6 times the measured."}, "notes": ["BoltzTraP2 interpolated the bands from 324 irreducible k-points. The sums over the Fermi surface are at 300 K, without spin–orbit coupling. The plasma frequency is Drude's, unscreened. All electrons are taken to have one mean free path λ, which isn't calculated. Correlations that make electrons heavier are left out.", "These are the figures of the magnetic order that is given, and can change much with that order.", "The remaining notes are on the crystal's structure and ground state.", "r²SCAN can give a metal moments that are too large, or that the real one lacks, and can choose the wrong order."], "caution": "The crystal's structure or ground state is in some doubt; see the notes after the results.", "values": {"plasma_frequency_eV": 6.58, "rms_fermi_velocity_1e5_m_per_s": 6.5, "resistivity_times_mean_free_path_1e-16_ohm_m2": 7.96, "lowest_plasma_frequency_eV": 6.45, "highest_plasma_frequency_eV": 6.84, "resistivity_times_mean_free_path_along_best_axis_1e-16_ohm_m2": 7.21, "resistivity_times_mean_free_path_along_worst_axis_1e-16_ohm_m2": 8.4, "spin_polarisation_of_current_percent": -3}, "structure": {"cell": {"a": 2.83, "c": 6.842}, "sites": [["V", "1a", 0, 0, 0], ["Ir", "2h", 0.5, 0.5, 0.2425], ["Zn", "1b", 0, 0, 0.5]], "relaxed_in": "r²SCAN", "starting_structure": "a calculated one from the Alexandria database"}, "ground_state": {"method": "r²SCAN", "program": "dft", "energy_above_hull_meV_per_atom": 14, "magnetic_order": "ferromagnetic", "kind_of_order_is_decided_in_this_method": false}, "notes_on_the_results": {"notes": ["The plasma frequency is 6.45 eV in the ab plane and 6.84 along c, with a root mean square of 6.58.", "The resistivity times λ is 8.40 × 10⁻¹⁶ Ω m² in the ab plane and 7.21 along c, with a harmonic mean of 7.96.", "The mean plasma frequency is 4.59 eV for the majority spin and 4.71 eV for the minority spin, which add in squares. In these sums the two spins have 0.32 and 0.22 states per eV and atom, with root-mean-square velocities of 5.90 and 7.28 × 10⁵ m/s. With one relaxation time, the current's spin polarisation is 3%, in favour of the minority spin.", "The remaining notes are on the crystal's structure and ground state.", "The magnetic order is undecided, since the lowest states are too close to rank with confidence."]}, "run_times": {"this_property": ["r²SCAN single point with band energies, 3 runs (4 atoms, 4,608 k-points, spin-polarised): from 12 s (bands at 135 k-points) to 15 s (bands at 320 k-points) on 16 vCPUs (AMD EPYC), summing to 40 s.", "BoltzTraP2, band interpolation and Boltzmann transport, 2 runs (4 atoms, 15 bands): 25 s (135 irreducible k-points) and 25 s (324 irreducible k-points) on 4 vCPUs (AMD EPYC).", "Together these used 14 vCPU-minutes."]}}